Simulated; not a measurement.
{"formula": "Hf4Ni15Sn", "space_group": "P4/mmm", "property": "optical response and colour of a metal", "method": {"name": "r²SCAN", "program": "dft", "known_error": "In our tests on 21 metals, its reflectance near 633 nm missed the measured one by 4 percentage points in the median, but by 19 to 28 in copper, TiN and AuAl₂, and in an earlier test by 38 in VN."}, "notes": ["The spectrum is that of independent particles, without local fields or spin–orbit coupling. The free electrons' damping isn't calculated, but taken as 0.1 eV. The transitions between bands are smeared by 0.1 eV, and their lifetimes, which would smooth peaks and dips, are left out.", "A reflectance is a flat surface's at normal incidence, and the colour is that of its mirror reflection in daylight. They and ε are means over polarisations. The film is free-standing and has that mean ε, and the sunlight is AM1.5G. The sphere is far smaller than the wavelength, and a value for a range is a mean over photon energy. The dip is the lowest clear local minimum from 390 to 750 nm, and its place is only rough.", "The lowest plasmon is taken as the first energy at which ε₁ rises through zero with an ε₂ under 2, or under 5 if that zero is sharp. The strongest peak of energy loss can lie far higher. Over 8 eV ε₁ often grazes zero, so the plasmon can be many eV wide, and another zero could have counted. Its energy hasn't been tested against measurement."], "structure": {"cell": {"a": 3.692, "c": 18.447}, "sites": [["Hf", "2g", 0, 0, 0.1991], ["Hf", "2g", 0, 0, 0.3995], ["Ni", "1c", 0.5, 0.5, 0], ["Ni", "2e", 0, 0.5, 0.5], ["Ni", "2h", 0.5, 0.5, 0.1997], ["Ni", "2h", 0.5, 0.5, 0.4001], ["Ni", "4i", 0, 0.5, 0.1004], ["Ni", "4i", 0, 0.5, 0.3001], ["Sn", "1a", 0, 0, 0]], "relaxed_in": "r²SCAN", "starting_structure": "a calculated one from the Alexandria database"}, "values": {"unscreened_plasma_energy_of_free_electrons_eV": 2.12, "least_unscreened_plasma_energy_over_polarisations_eV": 1.5, "polarisation_of_plasmon_and_onset": "across c", "lowest_plasmon_eV": 15.76, "interband_onset_eV": null, "reflectance_percent": {"450 nm": 55, "550 nm": 63, "633 nm": 60, "650 nm": 62}, "permittivity_at_633_nm": {"ε1": 3.7, "ε2": 34}, "dip_in_reflectance": {"wavelength_nm": 460, "reflectance_percent": 55}, "interband_ε2": {"0.5 eV": 15, "0.75 eV": 17, "1 eV": 38, "1.25 eV": 38, "1.5 eV": 43, "2 eV": 34, "3 eV": 21, "5 eV": 8.5}, "colour_CIELAB": {"L*": 83, "a*": -3, "b*": 6, "C*": 7}, "sunlight_absorbed_by_an_opaque_piece_percent": 40, "daylight_through_a_10_nm_film_percent": 13, "width_of_hyperbolic_range_eV": 0.0, "absorption_of_a_small_sphere_in_water_um2_per_um3": {"400 to 700 nm": 10, "700 to 1350 nm": 2.2}, "mean_interband_ε2_from_800_to_2500_nm": 31}, "ground_state": {"method": "r²SCAN", "program": "dft", "energy_above_hull_meV_per_atom": 15, "magnetic_order": "none"}, "notes_on_the_results": {"notes": ["The free electrons' plasma energy is 2.12 eV (2.4 across c and 1.5 along c). The plasmon is given for light polarised across c, where the crystal conducts best. That polarisation's ε₁ first rises through zero at 0.33 eV, but with an ε₂ of 18 that is too damped to count as a plasmon. The lowest zero that is sharp, or has little loss, is the plasmon at 15.76 eV.", "Up to 8 eV, the mean ε₂ of the transitions between bands has a local peak of 50 at 1.6 eV. For light polarised across c, the ε₂ of the transitions between bands is already over 1 at 0.3 eV, the lowest energy that is looked at, so no onset is given. A clear window, in which it stays under 1 just above the plasmon, is looked for only where the plasmon lies under 5 eV.", "The absorption of a small sphere of it in water has no strong, clear peak between 0.5 and 5 eV, but rises to 62 μm² per μm³ by 5 eV. The sphere's plasmon needs ε₁ near −3.5 and a small ε₂.", "From 2.68 eV to 2.81 eV, ε₁ is negative for one polarisation and positive for another, and that is the widest of several such stretches. But to count as hyperbolic it has to be larger in size than ε₂ in both, and no such range is 0.05 eV wide. Within that stretch it comes nearest at 2.72 eV, where ε is 0.54 + 21i across c and −0.69 + 21i along c."]}, "run_times": {"this_property": ["r²SCAN single point with independent-particle optics (20 atoms, 288 k-points, 371 bands, k·p interpolation between the k-points): 16 min on 4 vCPUs (Intel Xeon)."]}}